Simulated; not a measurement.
{"series": "Loss of X from HfBrX3 as a radical, in the gas", "what_changes": "the ligand X", "about": "These values are gathered from the members' own records, and the series may have further members that aren't given here. A pair of members is compared in the methods that have both. The methods disagree on it if two put it in opposite orders, each by more than any stated margin, and it's otherwise too close to tell if one is within that margin. Signs are counted likewise. A percentage is null where the mean size is within the margin. Agreement between methods doesn't show that they're right.", "quantities": [{"quantity": "the reaction's enthalpy at 298 K, in kJ/mol", "methods_and_checks": ["Single points, in Gaussian bases, on PBE0-D3(BJ) structures, with shared vibrational and spin–orbit terms. CCSD(T) is in a triple-zeta basis, with MP2's correction to quadruple zeta. A member may never have been made. The check that follows covers only the members that are marked as within it. On 30 measured transition metals' bond enthalpies (nearly all to F, Cl or methyl, and none of them to Zr or Hf), ωB97M-V is off by a mean of 18 kJ/mol (4.8%), and passes the marks that were set beforehand."], "members": [{"member": "HfCl3Br (X = Cl)", "ωB97M-V": 502.7, "PBE0-D3(BJ)": 499.3, "r²SCAN-D4": 505.0, "ωB97M(2)": 502.4, "CCSD(T)": 500.9}, {"member": "HfBr(NMe2)3 (X = NMe2, dimethylamido)", "ωB97M-V": 405.2, "PBE0-D3(BJ)": 387.7, "r²SCAN-D4": 378.7, "ωB97M(2)": 412.9, "CCSD(T)": 411.9}, {"member": "HfBr(OMe)3 (X = OMe, methoxo)", "ωB97M-V": 491.3, "PBE0-D3(BJ)": 472.9, "r²SCAN-D4": 470.4, "ωB97M(2)": 496.2, "CCSD(T)": 506.8}], "agreement": {"margin": 4.0, "all methods": {"on_each_member's_sign": {"agree": 3, "disagree": 0}, "on_each_pair's_order": {"agree": 2, "disagree": 1}}, "PBE0-D3(BJ) against ωB97M-V": {"on_each_member's_sign": {"agree": 3, "disagree": 0}, "on_each_pair's_order": {"agree": 3, "disagree": 0}, "mean_difference": -13.1, "mean_absolute_difference_as_percent_of_the_mean_size": 2.8, "mean_absolute_difference_in_changes_between_members_as_percent_of_their_mean_size": 15.4}, "r²SCAN-D4 against ωB97M-V": {"on_each_member's_sign": {"agree": 3, "disagree": 0}, "on_each_pair's_order": {"agree": 3, "disagree": 0}, "mean_difference": -15.0, "mean_absolute_difference_as_percent_of_the_mean_size": 3.6, "mean_absolute_difference_in_changes_between_members_as_percent_of_their_mean_size": 29.5}, "ωB97M(2) against ωB97M-V": {"on_each_member's_sign": {"agree": 3, "disagree": 0}, "on_each_pair's_order": {"agree": 3, "disagree": 0}, "mean_difference": 4.1, "mean_absolute_difference_as_percent_of_the_mean_size": 0.9, "mean_absolute_difference_in_changes_between_members_as_percent_of_their_mean_size": 8.2}, "CCSD(T) against ωB97M-V": {"on_each_member's_sign": {"agree": 3, "disagree": 0}, "on_each_pair's_order": {"agree": 2, "disagree": 1}, "mean_difference": 6.8, "mean_absolute_difference_as_percent_of_the_mean_size": 1.7, "mean_absolute_difference_in_changes_between_members_as_percent_of_their_mean_size": 17.7}}}, {"quantity": "the length of the bond that breaks, in Å", "methods_and_checks": ["Relaxed in PBE0-D3(BJ), in the DFT code. On 33 measured gas-phase bond lengths, PBE0-D3(BJ) is off by a mean of 0.009 Å (0.5%), and passes the marks that were set beforehand."], "members": [{"member": "HfCl3Br (X = Cl)", "PBE0-D3(BJ)": 2.301}, {"member": "HfBr(NMe2)3 (X = NMe2, dimethylamido)", "PBE0-D3(BJ)": 2.007}, {"member": "HfBr(OMe)3 (X = OMe, methoxo)", "PBE0-D3(BJ)": 1.896}]}]}